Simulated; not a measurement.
{"formula": "Zr2TiAu", "space_group": "P4_2/mmc", "property": "plasma frequency and Fermi velocity", "method": {"name": "r²SCAN", "program": "The DFT code and BoltzTraP2 26.3.1", "known_error": "In our tests on 28 metals, its plasma frequencies missed the measured ones by 13% in the median and were mostly too high, most of all in the magnets Fe and FeSn, at 1.7 and 2.6 times the measured."}, "notes": ["BoltzTraP2 interpolated the bands from 1125 irreducible k-points. The sums over the Fermi surface are at 300 K, without spin–orbit coupling. The plasma frequency is Drude's, unscreened. All electrons are taken to have one mean free path λ, which isn't calculated. Correlations that make electrons heavier are left out.", "These are the figures of the magnetic order that is given, and can change much with that order.", "The remaining notes are on the crystal's structure and ground state.", "r²SCAN can give a metal moments that are too large, or that the real one lacks, and can choose the wrong order."], "structure": {"cell": {"a": 5.37, "c": 5.426}, "sites": [["Zr", "4j", 0.254, 0, 0], ["Ti", "2f", 0.5, 0.5, 0.25], ["Au", "2c", 0, 0.5, 0]], "relaxed_in": "r²SCAN", "starting_structure": "a calculated one from the Open Quantum Materials Database"}, "values": {"plasma_frequency_eV": 2.44, "rms_fermi_velocity_1e5_m_per_s": 2.36, "resistivity_times_mean_free_path_1e-16_ohm_m2": 22.0, "lowest_plasma_frequency_eV": 2.24, "highest_plasma_frequency_eV": 2.53, "resistivity_times_mean_free_path_along_best_axis_1e-16_ohm_m2": 21.5, "resistivity_times_mean_free_path_along_worst_axis_1e-16_ohm_m2": 23.1}, "ground_state": {"method": "r²SCAN", "program": "dft", "energy_above_hull_meV_per_atom": 44, "magnetic_order": "antiferromagnetic"}, "notes_on_the_results": {"notes": ["The plasma frequency is 2.53 eV in the ab plane and 2.24 along c, with a root mean square of 2.44. On their own k-mesh, these sums have 0.80 states per eV and atom at the Fermi level.", "The resistivity times λ is 21.5 × 10⁻¹⁶ Ω m² in the ab plane and 23.1 along c, with a harmonic mean of 22.0."]}, "run_times": {"this_property": ["r²SCAN single point with band energies, 10 runs (16 atoms, 384 k-points, spin-polarised): from 36 s (bands at 36 k-points) to 94 s (bands at 441 k-points) on 16 vCPUs (AMD EPYC), summing to 11 min.", "BoltzTraP2, band interpolation and Boltzmann transport, 5 runs (16 atoms, 24 bands): from 5 s (36 irreducible k-points) to 18 s (1,125 irreducible k-points) on 4 vCPUs (AMD EPYC), summing to 42 s.", "Together these used 3.1 vCPU-hours."]}}